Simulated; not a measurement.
{"formula": "Ca2LaRh", "space_group": "Cmcm", "property": "optical response and colour of a metal", "method": {"name": "r²SCAN", "program": "dft", "known_error": "In our tests on 21 metals, its reflectance near 633 nm missed the measured one by 4 percentage points in the median, but by 19 to 28 in copper, TiN and AuAl₂, and in an earlier test by 38 in VN."}, "notes": ["The spectrum is that of independent particles, without local fields or spin–orbit coupling. The free electrons' damping isn't calculated, but taken as 0.1 eV. The transitions between bands are smeared by 0.1 eV, and their lifetimes, which would smooth peaks and dips, are left out.", "A reflectance is a flat surface's at normal incidence, and the colour is that of its mirror reflection in daylight. They and ε are means over polarisations. The film is free-standing and has that mean ε, and the sunlight is AM1.5G. The sphere is far smaller than the wavelength, and a value for a range is a mean over photon energy.", "The lowest plasmon is taken as the first energy at which ε₁ rises through zero with an ε₂ under 2, or under 5 if that zero is sharp. The strongest peak of energy loss can lie far higher. Over 8 eV ε₁ often grazes zero, so the plasmon can be many eV wide, and another zero could have counted. Its energy hasn't been tested against measurement."], "values": {"unscreened_plasma_energy_of_free_electrons_eV": 1.91, "least_unscreened_plasma_energy_over_polarisations_eV": 1.81, "polarisation_of_plasmon_and_onset": "none, as they are those of the mean ε", "lowest_plasmon_eV": 9.46, "interband_onset_eV": null, "reflectance_percent": {"450 nm": 48, "550 nm": 54, "633 nm": 53, "650 nm": 52}, "permittivity_at_633_nm": {"ε1": -0.67, "ε2": 15}, "interband_ε2": {"0.5 eV": 52, "0.75 eV": 35, "1 eV": 39, "1.25 eV": 29, "1.5 eV": 16, "2 eV": 15, "3 eV": 7.9, "5 eV": 4.2}, "plasmonic_quality_−ε1/ε2_at_633_nm": 0.05, "colour_CIELAB": {"L*": 78, "a*": 1, "b*": 5, "C*": 5}, "sunlight_absorbed_by_an_opaque_piece_percent": 44, "daylight_through_a_10_nm_film_percent": 34, "width_of_hyperbolic_range_eV": 0.0, "absorption_of_a_small_sphere_in_water_um2_per_um3": {"400 to 700 nm": 25, "700 to 1350 nm": 6.9}, "mean_interband_ε2_from_800_to_2500_nm": 33}, "structure": {"cell": {"a": 3.955, "b": 13.102, "c": 9.864}, "sites": [["Ca", "8f", 0, 0.1492, 0.0725], ["La", "4c", 0, 0.4102, 0.25], ["Rh", "4c", 0, 0.7742, 0.25]], "relaxed_in": "r²SCAN", "starting_structure": "a calculated one from the Alexandria database"}, "ground_state": {"method": "r²SCAN", "program": "dft", "energy_above_hull_meV_per_atom": 0, "magnetic_order": "none"}, "notes_on_the_results": {"notes": ["The free electrons' plasma energy is 1.91 eV (2.0 along a, 2.0 along b and 1.8 along c). The mean ε₁ first rises through zero at 0.61 eV, but with an ε₂ of 42 that is too damped to count as a plasmon. The lowest zero that is sharp, or has little loss, is the plasmon at 9.46 eV.", "The mean ε₂ of the transitions between bands is already over 1 at 0.3 eV, the lowest energy that is looked at, so no onset is given. A clear window, in which it stays under 1 just above the plasmon, is looked for only where the plasmon lies under 5 eV.", "At 633 nm, by axis, ε is 5.0 + 22i along a, −0.43 + 12i along b and −6.6 + 10i along c. Depending on the polarisation, it reflects 52% along a, 47% along b and 60% along c, a contrast of 13 points.", "The absorption of a small sphere of it in water has no strong, clear peak between 0.5 and 5 eV, but rises to 96 μm² per μm³ by 5 eV. The sphere's plasmon needs ε₁ near −3.5 and a small ε₂.", "From 0.3 eV, the lowest energy that is looked at, to 1.07 eV, ε₁ is negative for one polarisation and positive for another, and that is the widest of several such stretches. But to count as hyperbolic it has to be larger in size than ε₂ in both, and no such range is 0.05 eV wide. Within that stretch it comes nearest at 0.68 eV, where ε is 17 + 33i along a, 14 + 37i along b and −18 + 41i along c.", "Local fields would change ε most for light polarised perpendicular to its layers. r²SCAN misplaces the f levels of La, so the transitions from or to them are unreliable."]}, "run_times": {"this_property": ["r²SCAN single point with independent-particle optics (8 atoms, 288 k-points, 144-point k-mesh for the optics, 172 bands, k·p interpolation between the k-points): 2.2 min on 4 vCPUs (AMD EPYC)."]}}